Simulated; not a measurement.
{"material": "amorphous SiO₂/largely crystalline HfO₂ with an oxide layer of 50% Ga and 50% V", "family": "dipole layers between amorphous silica and largely crystalline hafnia", "design": {"dopant": "V", "codopant": "Ga", "share": 50}, "added_cations_1e14_per_cm2": {"Ga": 3.63, "V": 3.63}, "method": "Learned potentials made this structure. NEP89 quenched the two films, and PET-MAD relaxed them, and then, with every mass set to 25 u, melted the middle of the stack at 5000 K, held it at 3200 K for 4.5 ps, cooled it to 1400 K in 9 ps and then to 100 K, and relaxed it. r²SCAN at 500 eV (PAW, Γ point, dipole correction) then relaxed it for up to 12 steps, towards 0.12 eV/Å. Atoms tagged 0 stayed where the potentials put them, and those tagged 2 moved as one body. The undoped stacks' and crystalline oxides' values were calculated beforehand in the DFT code, with the same PAW files. A threshold shift is the vacuum step of a blank, which is the same stack with a layer of HfO₂, less this stack's.", "check_against_measurements": "This method missed its check: for six elements, differences between mean shifts were 0.32 V off, where 0.25 was allowed and predicting no change gives 0.44. That supports a large change's direction, and not its size. The other quantities are unchecked. No measured shift was compared for Ga. No measured shift was compared for V.", "limits": "There is no silicon channel, gate metal or fixed charge, and the layer was put at the interface by hand. The potentials have no explicit long-range electrostatics. PET-MAD's energies favour large dipoles more than r²SCAN's do, so it probably exaggerates differences between layers. The slab's free faces can set its gap. The melt's height is fixed by an assumed volume for each oxide, which the added thickness mostly repeats.", "note": "This is one small glass. Its step scatters from glass to glass by 0.6 to 1.2 V, depending on the layer, so only the mean of many is a prediction. A state's shares are as the DFT code divides it among the atoms, and another division would give other shares.", "zero_of_the_shifts": "The blank only adds HfO₂ to HfO₂, which should shift nothing, yet its vacuum step lies 0.26 ± 0.05 V from that of the stack with no layer, for an unknown cause. So the zero of these shifts is unsure by about that much, and those from the blank were mostly more negative than the measured ones. This layer's mean shift is negative from the blank and positive from the stack with no layer, so the calculation doesn't show which way it moves a threshold.", "threshold_shift_of_all_cells_V": {"mean": -0.063, "standard_error": 0.073, "cells": 124, "mean_from_the_stack_with_no_layer": 0.216}, "r2SCAN": {"vacuum_step_hafnia_less_silica_eV": -2.988, "slab_gap_eV": 1.565, "highest_filled_state_shares": {"O": 0.96, "Si": 0.03, "Hf": 0.0, "Ga": 0.01, "V": 0.0}, "lowest_empty_state_shares": {"O": 0.24, "Si": 0.0, "Hf": 0.02, "Ga": 0.01, "V": 0.72}, "threshold_shift_V": 1.348, "largest_force_left_eV_per_angstrom": 0.056, "dopants": {"Ga": {"effective_coordination_number": 4.42, "oxygen_bond_angstrom": 1.892, "share_of_its_oxygens_on_Si": 0.24, "share_of_its_oxygens_on_Hf": 0.47}, "V": {"effective_coordination_number": 3.84, "oxygen_bond_angstrom": 1.71, "share_of_its_oxygens_on_Si": 0.13, "share_of_its_oxygens_on_Hf": 0.4}}, "Si_O_Si_bridges": 41, "oxygens_on_one_Si": 14, "O_O_bonds": 0}, "HSE06_on_that_structure": {"vacuum_step_hafnia_less_silica_eV": -3.153, "slab_gap_eV": 2.823}, "structure_from_the_learned_potentials": {"cell_angstrom": [10.5, 10.5, 29.0], "elements": "O O Si O Si O Si O O O O Si O Si O O Si O O O O O O Si O O O O Si O O O Si Si Si O O Si O O Si O Si O O Si Si O O Si O Si Si O Si Si O O O O O O O O O O O Si O O Si Si O O Hf Hf O O O Hf Hf O O O O Hf Hf O Hf O Hf Hf O O O O O O O Hf Hf O O O O O O O O O Hf Hf O O O Hf Hf O O Hf O Hf O O O O Hf O Hf Hf O Hf Hf O O O O O Hf O Hf O O O Ga O O O Ga O O O O V Ga Ga O O O O V O O O V V O O", "tags": "000011001110110101010000001100001000010110110011101011110100011001001010111221221112122122212111212211112111122112121222212221112221122212121221111111111111111111111111", "positions_angstrom": [[2.664, 7.051, 7.3], [5.564, 3.476, 7.771], [6.219, 0.589, 6.801], [2.446, 10.055, 8.711], [1.644, 3.665, 14.708], [7.381, 10.251, 12.637], [6.163, 3.412, 6.27], [1.375, 8.033, 5.267], [0.31, 1.03, 11.863], [6.787, 6.518, 9.786], [8.889, 8.373, 11.528], [8.824, 4.387, 7.088], [5.29, 6.028, 11.829], [4.776, 2.295, 11.222], [7.292, 1.156, 7.913], [0.259, 6.48, 11.936], [5.41, 6.345, 5.777], [4.207, 7.122, 9.646], [6.736, 7.254, 5.468], [10.41, 0.092, 9.492], [0.376, 8.959, 7.518], [8.032, 5.595, 7.768], [9.531, 3.603, 8.329], [0.558, 3.048, 8.351], [3.46, 4.846, 8.349], [6.916, 9.828, 6.066], [5.131, 3.095, 12.582], [6.03, 1.565, 10.413], [0.179, 8.973, 5.92], [4.008, 6.889, 5.083], [3.392, 2.081, 8.371], [5.607, 4.732, 5.453], [1.312, 6.189, 13.183], [7.649, 8.38, 6.258], [3.836, 6.4, 8.227], [9.908, 4.815, 5.948], [5.872, 1.86, 5.804], [10.271, 1.405, 10.421], [5.21, 6.528, 7.376], [0.844, 8.334, 10.126], [3.517, 7.555, 16.531], [7.77, 8.082, 7.869], [5.525, 7.039, 10.638], [9.401, 6.744, 9.611], [9.162, 8.438, 5.621], [3.307, 0.58, 7.749], [8.006, 6.787, 8.804], [9.974, 8.522, 18.288], [3.494, 1.086, 15.744], [0.934, 4.253, 5.842], [2.768, 5.713, 12.705], [4.21, 3.451, 8.635], [7.37, 1.09, 9.593], [3.484, 1.371, 11.493], [0.927, 9.478, 8.958], [7.492, 9.209, 11.341], [0.987, 2.714, 5.221], [4.428, 3.527, 10.213], [1.383, 4.032, 7.372], [1.86, 5.415, 5.209], [4.829, 0.07, 7.497], [0.762, 2.651, 9.896], [8.689, 1.824, 10.232], [2.594, 0.757, 6.294], [7.766, 3.491, 6.289], [7.561, 10.024, 9.962], [0.278, 0.039, 5.413], [2.464, 6.873, 5.68], [9.441, 7.779, 15.913], [0.528, 1.597, 7.602], [10.128, 7.503, 10.847], [1.073, 1.298, 6.072], [9.803, 3.407, 20.15], [4.146, 2.642, 18.036], [8.872, 5.31, 19.83], [2.417, 8.706, 23.496], [0.947, 8.709, 22.103], [10.09, 0.057, 20.027], [8.918, 8.717, 21.896], [2.419, 1.704, 23.496], [8.608, 8.738, 19.822], [7.549, 10.408, 20.037], [7.588, 6.993, 20.005], [1.272, 10.457, 23.917], [5.724, 3.766, 16.482], [2.418, 5.202, 23.494], [10.335, 3.455, 22.381], [7.152, 4.766, 18.99], [7.672, 5.207, 23.48], [3.716, 6.954, 23.866], [5.081, 6.956, 22.391], [0.521, 10.441, 18.063], [3.715, 10.455, 23.871], [9.858, 1.954, 17.923], [4.761, 5.164, 18.34], [4.393, 7.902, 17.941], [8.918, 1.706, 21.898], [6.922, 6.259, 16.692], [0.95, 5.204, 22.098], [5.079, 10.456, 22.393], [0.851, 3.453, 18.42], [3.995, 6.137, 15.956], [4.321, 10.486, 20.093], [2.324, 6.888, 19.955], [3.664, 8.71, 21.91], [1.527, 3.465, 16.378], [10.098, 6.985, 20.296], [4.89, 3.386, 20.287], [2.168, 3.503, 20.064], [6.194, 8.707, 22.097], [5.082, 3.455, 22.39], [6.166, 6.674, 18.564], [10.22, 5.276, 18.32], [6.196, 1.704, 22.104], [2.4, 10.311, 13.608], [10.337, 6.956, 22.379], [3.581, 8.621, 19.747], [8.969, 6.959, 23.849], [6.525, 10.454, 23.915], [7.671, 8.707, 23.482], [8.922, 5.208, 21.895], [3.423, 5.161, 19.852], [1.271, 3.456, 23.917], [8.967, 10.459, 23.859], [3.668, 1.703, 21.91], [1.893, 9.217, 18.915], [0.915, 6.998, 18.518], [1.16, 9.956, 16.106], [7.673, 1.705, 23.486], [10.333, 10.459, 22.383], [3.716, 3.452, 23.866], [3.446, 1.834, 19.731], [8.638, 1.514, 19.768], [6.196, 5.207, 22.096], [6.526, 3.46, 23.912], [1.274, 6.953, 23.912], [4.875, 6.952, 20.27], [8.966, 3.458, 23.852], [4.558, 4.873, 13.179], [3.668, 5.202, 21.91], [3.611, 4.272, 16.704], [0.95, 1.707, 22.101], [6.527, 6.958, 23.91], [7.313, 8.458, 18.036], [5.881, 3.417, 18.516], [7.952, 1.38, 15.043], [0.805, 4.971, 14.199], [8.379, 3.886, 16.045], [0.323, 8.633, 14.98], [1.927, 7.451, 16.876], [7.275, 9.253, 15.312], [6.347, 5.098, 14.249], [3.801, 8.82, 15.566], [8.338, 8.836, 16.674], [1.98, 1.296, 12.531], [8.364, 2.148, 16.708], [9.641, 9.857, 14.143], [7.28, 2.136, 18.3], [1.37, 2.366, 13.88], [2.244, 5.062, 18.127], [2.79, 10.255, 15.238], [6.075, 8.425, 11.318], [8.998, 10.367, 17.011], [1.751, 1.468, 18.63], [6.929, 4.796, 15.795], [8.072, 10.395, 14.224], [3.294, 3.963, 14.711], [1.342, 7.58, 14.017]]}, "structure_after_r2SCAN": {"cell_angstrom": [10.5, 10.5, 29.0], "elements": "O O Si O Si O Si O O O O Si O Si O O Si O O O O O O Si O O O O Si O O O Si Si Si O O Si O O Si O Si O O Si Si O O Si O Si Si O Si Si O O O O O O O O O O O Si O O Si Si O O Hf Hf O O O Hf Hf O O O O Hf Hf O Hf O Hf Hf O O O O O O O Hf Hf O O O O O O O O O Hf Hf O O O Hf Hf O O Hf O Hf O O O O Hf O Hf Hf O Hf Hf O O O O O Hf O Hf O O O Ga O O O Ga O O O O V Ga Ga O O O O V O O O V V O O", "tags": "000011001110110101010000001100001000010110110011101011110100011001001010111221221112122122212111212211112111122112121222212221112221122212121221111111111111111111111111", "positions_angstrom": [[2.664, 7.051, 7.3], [5.564, 3.476, 7.771], [6.219, 0.589, 6.801], [2.446, 10.055, 8.711], [1.737, 3.66, 14.699], [7.475, 10.24, 12.635], [6.163, 3.412, 6.27], [1.375, 8.033, 5.267], [0.3, 1.056, 11.886], [6.828, 6.556, 9.802], [8.915, 8.336, 11.52], [8.824, 4.387, 7.088], [5.34, 6.042, 11.819], [4.807, 2.271, 11.196], [7.292, 1.156, 7.913], [0.306, 6.478, 11.936], [5.41, 6.345, 5.777], [4.227, 7.125, 9.648], [6.736, 7.254, 5.468], [10.43, 0.084, 9.519], [0.376, 8.959, 7.518], [8.032, 5.595, 7.768], [9.531, 3.603, 8.329], [0.558, 3.048, 8.351], [3.46, 4.846, 8.349], [6.916, 9.828, 6.066], [5.181, 3.065, 12.562], [6.043, 1.52, 10.403], [0.179, 8.973, 5.92], [4.008, 6.889, 5.083], [3.392, 2.081, 8.371], [5.607, 4.732, 5.453], [1.381, 6.155, 13.145], [7.649, 8.38, 6.258], [3.836, 6.4, 8.227], [9.908, 4.815, 5.948], [5.872, 1.86, 5.804], [10.278, 1.409, 10.423], [5.21, 6.528, 7.376], [0.869, 8.327, 10.119], [3.64, 7.555, 16.519], [7.77, 8.082, 7.869], [5.552, 7.067, 10.627], [9.434, 6.728, 9.594], [9.162, 8.438, 5.621], [3.307, 0.58, 7.749], [8.032, 6.79, 8.792], [10.097, 8.505, 18.275], [3.598, 1.098, 15.689], [0.934, 4.253, 5.842], [2.818, 5.635, 12.653], [4.21, 3.451, 8.635], [7.389, 1.072, 9.579], [3.496, 1.376, 11.476], [0.935, 9.475, 8.949], [7.534, 9.189, 11.328], [0.987, 2.714, 5.221], [4.471, 3.523, 10.212], [1.383, 4.032, 7.372], [1.86, 5.415, 5.209], [4.829, 0.07, 7.497], [0.769, 2.647, 9.898], [8.695, 1.812, 10.233], [2.594, 0.757, 6.294], [7.766, 3.491, 6.289], [7.601, 10.005, 9.956], [0.278, 0.039, 5.413], [2.464, 6.873, 5.68], [9.587, 7.786, 15.908], [0.528, 1.597, 7.602], [10.161, 7.483, 10.827], [1.073, 1.298, 6.072], [9.907, 3.389, 20.156], [4.263, 2.625, 18.022], [8.985, 5.291, 19.815], [2.49, 8.686, 23.485], [1.02, 8.689, 22.091], [10.198, 0.047, 20.007], [8.991, 8.697, 21.884], [2.492, 1.684, 23.484], [8.717, 8.73, 19.792], [7.661, 10.399, 20.02], [7.706, 6.977, 19.975], [1.345, 10.437, 23.906], [5.844, 3.762, 16.468], [2.491, 5.182, 23.482], [10.408, 3.435, 22.369], [7.27, 4.738, 18.992], [7.745, 5.188, 23.469], [3.789, 6.935, 23.855], [5.154, 6.936, 22.379], [0.647, 10.427, 18.041], [3.788, 10.435, 23.86], [9.992, 1.966, 17.906], [4.891, 5.148, 18.324], [4.513, 7.888, 17.933], [8.991, 1.686, 21.887], [7.045, 6.228, 16.68], [1.023, 5.185, 22.086], [5.152, 10.436, 22.382], [0.984, 3.439, 18.41], [4.12, 6.134, 15.954], [4.437, 10.465, 20.111], [2.444, 6.872, 19.945], [3.737, 8.69, 21.899], [1.638, 3.47, 16.374], [10.209, 6.97, 20.287], [5.004, 3.369, 20.276], [2.294, 3.484, 20.056], [6.267, 8.687, 22.086], [5.155, 3.435, 22.379], [6.291, 6.662, 18.534], [10.351, 5.254, 18.328], [6.269, 1.684, 22.092], [2.453, 10.289, 13.578], [10.41, 6.936, 22.368], [3.693, 8.604, 19.731], [9.042, 6.94, 23.837], [6.598, 10.434, 23.904], [7.744, 8.688, 23.471], [8.995, 5.188, 21.884], [3.55, 5.147, 19.831], [1.344, 3.436, 23.906], [9.04, 10.439, 23.847], [3.741, 1.683, 21.898], [2.009, 9.198, 18.914], [1.036, 6.981, 18.514], [1.294, 9.94, 16.096], [7.746, 1.685, 23.475], [10.406, 10.439, 22.372], [3.789, 3.432, 23.855], [3.566, 1.816, 19.707], [8.752, 1.499, 19.746], [6.269, 5.188, 22.085], [6.6, 3.44, 23.9], [1.347, 6.934, 23.9], [4.991, 6.926, 20.259], [9.039, 3.438, 23.84], [4.63, 4.847, 13.126], [3.741, 5.182, 21.898], [3.733, 4.265, 16.676], [1.023, 1.687, 22.09], [6.6, 6.938, 23.898], [7.432, 8.45, 18.009], [6.003, 3.4, 18.474], [8.15, 1.381, 15.008], [0.884, 4.951, 14.186], [8.492, 3.869, 16.017], [0.481, 8.602, 14.961], [2.055, 7.439, 16.882], [7.449, 9.283, 15.304], [6.431, 5.073, 14.226], [3.904, 8.826, 15.56], [8.48, 8.843, 16.666], [1.995, 1.281, 12.498], [8.508, 2.129, 16.682], [9.797, 9.808, 14.101], [7.411, 2.128, 18.266], [1.476, 2.344, 13.897], [2.376, 5.044, 18.12], [2.904, 10.259, 15.191], [6.095, 8.446, 11.34], [9.126, 10.383, 17.044], [1.876, 1.441, 18.631], [7.046, 4.779, 15.751], [8.247, 10.399, 14.173], [3.384, 3.972, 14.702], [1.488, 7.53, 14.009]]}, "run_times": ["melt and quench of 2 cells with the learned potential PET-MAD, 64 runs (168 atoms): 2,579 to 6,578 s each on 4 vCPUs (AMD EPYC, Intel Xeon).", "r²SCAN relaxation, 128 runs (168 atoms): 126 to 1,663 s each on 16 vCPUs (AMD EPYC, Intel Xeon).", "HSE06 single point, 4 runs (168 atoms): 616 to 1,709 s each on 16 vCPUs (AMD EPYC, Intel Xeon)."]}